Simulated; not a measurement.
{"formula": "SrAu2SnSe4", "space_group": "I222", "property": "point defect", "of": {"defect": "Cr on Sn's site"}, "method": {"name": "r²SCAN+rVV10 supercell at one k-point, searched from several starting structures in PBEsol, corrected for its size, and set against HSE06's band edges", "program": "VASP 6.6.1, with our DFT code for the band edges and the permittivity, and pydefect 0.10.1 for the correction", "known_error": "Twenty-nine levels of Ti to Cu, nearly all in tetrahedral semiconductors, were 0.2 eV from measured ones on average, but both in gaps of over 3.5 eV were 0.8 too high; formation energies were 0.5 eV off for Schottky and Frenkel pairs, nearly all in halides, and a like calculation of neutral oxygen vacancies was 0.8 eV off."}, "notes": ["Charges from +2 to −4 were calculated, in a supercell of 48 atoms whose images lie 11.4 Å apart. There, at one mean-value k-point, away from Γ, VASP relaxed 38 defect structures with PBEsol, and then, with r²SCAN+rVV10, the best at each charge that the defect held. A relaxation stops, often at its first step in the second functional, once it is predicted to gain under 4 meV more in the first or 8 meV in the second, and that gain is counted. One that runs out of steps may have up to 50 meV left. The size correction (after Kumagai and Oba) uses a static permittivity of 9 to 20 by axis.", "Only the nearest neighbours are listed, so longer bonds may be left out."], "caution": "Some of these results are doubtful; see the notes after them.", "values": {"stable_charges": null, "transition_levels": null, "formation_energy_with_fermi_level_at_valence_band_top_eV": null, "formation_energy_with_fermi_level_in_mid_gap_eV": null}, "structure": {"cell": {"a": 6.806, "b": 7.849, "c": 8.288}, "sites": [["Sr", "2a", 0, 0, 0], ["Au", "4h", 0.5, 0.3105, 0], ["Sn", "2d", 0, 0.5, 0], ["Se", "8k", 0.2136, 0.3077, 0.1776]], "relaxed_in": "r²SCAN+rVV10", "starting_structure": "a calculated one, made by putting other elements into a structure from the Materials Project or the Crystallography Open Database and relaxing it with the learned potential PET-OMat"}, "ground_state": {"method": "r²SCAN+rVV10", "program": "our DFT code", "energy_above_hull_meV_per_atom": 54, "magnetic_order": "none"}, "notes_on_the_results": {"notes": ["The band edges are HSE06's, by our DFT code, 1.3 eV apart. Aligned by the mean electrostatic potential, HSE06's valence-band top lies 0.20 eV below r²SCAN+rVV10's, and its conduction-band bottom 0.21 eV above r²SCAN+rVV10's, whose gap is 0.90 eV with the supercell's settings. These values leave out spin–orbit coupling, which narrows the ground state's gap by 0.03 eV. Unless it is said below, a deep level stays put while those edges move, so its depth changes by that edge's shift.", "The defect's levels aren't settled, since at a charge of +2, −3 and −4 the whole cell rearranged. Started from the same rearrangement, the perfect supercell gains nothing that matters in PBEsol, so the rearrangement is the defect's own, and reaches too far for this cell.", "The study goes on without counting those runs of the defect, so none of the numbers below is settled. That leaves no calculated state at a charge of −3 and −4, though one there may be stable. It may lie far lower, so any formation energy below may be far too high, and any charge beyond those that were calculated is a guess. As the Fermi level rises through the gap, the defect's charge goes from 0 to −1, then −2. (0/−1) lies 0.26 eV above the valence-band top and 1.05 eV below the conduction-band bottom. (−1/−2) lies 1.12 eV above the valence-band top and 0.19 eV below the conduction-band bottom.", "At a charge of 0, with two unpaired electrons and 78% of the atoms' spin on one Cr, it has 4 Se at 2.37 to 2.42 Å, where Sn had 4 Se at 2.56 Å. At a charge of −1, with three unpaired electrons and 89% of the atoms' spin on one Cr, it has 4 Se at 2.45 to 2.49 Å, where Sn had 4 Se at 2.56 Å, and lies 0.5 Å off the site, and 2 Sr atoms have moved 0.5 to 0.7 Å towards the defect's site. At a charge of −2, with four unpaired electrons and 93% of the atoms' spin on one Cr, it has 4 Se at 2.49 to 2.72 Å and 1 Au at 2.98 Å, where Sn had 4 Se at 2.56 Å, and lies 0.6 Å off the site, and one Sr atom has moved 0.8 Å towards the defect's site.", "Formation energy, not settled: 0.69 eV with the Fermi level in mid-gap (1.08 eV at the valence-band top and −0.16 eV at the conduction-band bottom), under the conditions of growth that favour the defect most, with chemical potentials, counted from the elements at 0 K, of −1.82 eV for Cr and −0.98 eV for Sn, in equilibrium with elemental Au, solid AuSe from the Materials Project, solid SnSe₂ from the Materials Project and solid Cr₂Se₃ from the Materials Project. Where the energy is below zero, the defect would form until it had moved the Fermi level. These energies put the crystal 54 meV per atom above its competing phases of other formulas, so it is taken as level with them, which narrows the chemical potentials' range or fixes them.", "At a charge of 0 the defect can capture an electron from the conduction-band bottom, which frees 1.05 eV. Its luminescence isn't settled, since its levels aren't, so these numbers are only for information. The atoms then move, by 18.6 amu^½ Å in mass-weighted distance, and give 0.37 eV to phonons, so the emission peaks at 0.68 eV. Of that relaxation, 0.14 eV is the correction for the cell's size, mostly for the ions' polarisation beyond it. The motion and its forces are only those within the cell. By the forces that set off that motion, the phonons' mean energy is 13 meV, and so the Huang–Rhys factor is 29. That makes the band 0.16 eV wide at half its height in the cold, and 0.33 eV at 300 K. The two states' parabolas cross 0.32 eV up, which is the classical barrier to capture without light. Any error in HSE06's gap passes into these energies.", "At a charge of +2, −1, −2, −3 and −4 at least one starting structure didn't settle, or rearranged the whole cell, and is left out. Where Cr has a partly filled d or f shell, its levels are less sure, since r²SCAN misplaces such a shell. That near the conduction-band bottom, and at so high a charge, (−1/−2) may not lie in the gap at all, given the error of the correction for the cell's size.", "These further numbers aren't settled. States at a charge of +2, −3 and −4 aren't counted, since the whole cell rearranged. If they are counted, then by r²SCAN+rVV10's own states, at +2, +1, 0, −1, −2, −3 and −4, the uncounted state at a charge of +2 misses being stable by 1.70 eV, the uncounted state at a charge of −3 misses being stable by 0.40 eV and the uncounted state at a charge of −4 misses being stable by 1.25 eV. A carrier in a wide orbital is counted from its band edge there, and moves with it from r²SCAN to HSE06. The energy of so spread a hole depends on the cell. At its one k-point, the perfect crystal's highest filled level lies 0.15 eV below the valence-band top.", "The remaining notes are on the crystal's structure and ground state.", "At its size, the gap in r²SCAN+rVV10 is typically 20 to 40% too narrow, by our tests, and can be under half the real one."]}, "run_times": {"this_property": ["Our DFT code, r²SCAN single point, 2 runs (8 atoms): 11 s (45 k-points) and 18 s (192 k-points) on 4 vCPUs (AMD EPYC).", "Our DFT code, r²SCAN single point with band energies, 2 runs (8 atoms, 108 k-points): 18 s (bands at 8 k-points) and 38 s (bands at 95 k-points) on 4 vCPUs (AMD EPYC).", "Our DFT code, HSE06 single point with band energies (8 atoms, 4×4×4 k-mesh, bands at 1 k-point): 74 s on 16 vCPUs (Intel Xeon).", "Our DFT code, r²SCAN single point with band energies (8 atoms, 108 k-points, bands at 4 k-points): 7 s on 4 vCPUs (AMD EPYC).", "Our DFT code, r²SCAN DFPT Γ-point phonons, permittivity and Born charges with their ground state (8 atoms, 108 k-points, further k-points of its own for the field's response): 93 s on 16 vCPUs (Intel Xeon).", "Our DFT code, r²SCAN DFPT Γ-point phonons with their ground state (8 atoms, 384 k-points): 3.1 min on 16 vCPUs (Intel Xeon).", "pydefect, finite-size charge corrections, 42 runs: 1 to 3 s each on 4 vCPUs (AMD EPYC), summing to 99 s.", "Its runs, timed or not, include those on the perfect crystal, and any on an element, but not those behind its hull of competing phases."]}}